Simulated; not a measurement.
{"formula": "HfS2", "space_group": "R-3m", "property": "point defect", "of": {"defect": "Al on Hf's site"}, "method": {"name": "HSE06 supercell at one k-point, with the atoms held where r²SCAN+rVV10 left them after a search in PBEsol, and corrected for its size", "program": "VASP 6.6.1, with our DFT code for the band gap and the permittivities, and pydefect 0.10.1 for the correction", "known_error": "Only two deep acceptors' levels were checked, which were 0.06 and 0.13 eV deeper than measured; it binds localised holes less deeply than our study in r²SCAN, by up to 2 eV in the widest gaps."}, "notes": ["Charges from +1 to −1 were calculated, in a supercell of 48 atoms whose images lie 9.6 Å apart. There, at one mean-value k-point, away from Γ, VASP relaxed eight defect structures with PBEsol, and then, with r²SCAN+rVV10, the best at each charge that the defect held. A relaxation stops, often at its first step in the second functional, once it is predicted to gain under 4 meV more in the first or 8 meV in the second, and that gain is counted. One that runs out of steps may have up to 50 meV left. The size correction (after Kumagai and Oba) uses a static permittivity of 5 to 36 by axis.", "VASP then ran HSE06 on four of the defect's structures and on the perfect cell, with the atoms held. Those are the states that were stable in r²SCAN or might become so, and the hybrid hasn't tested any other charge. The valence-band top is the perfect cell's highest level, moved by r²SCAN's step from its k-point to the true top, and the gap of 1.8 eV is HSE06's by our DFT code. These values leave out spin–orbit coupling, which hardly changes the ground state's gap.", "Only the nearest neighbours are listed, so longer bonds may be left out.", "The remaining notes are on the crystal's structure and ground state.", "The gap in r²SCAN+rVV10 is typically 20 to 30% too narrow, by our tests."], "caution": "Some of these results are doubtful; see the notes after them.", "structure": {"cell": {"a": 3.632, "c": 35.655}, "sites": [["Hf", "6c", 0, 0, 0.0824], ["S", "6c", 0, 0, 0.2106], ["S", "6c", 0, 0, 0.3755]], "relaxed_in": "r²SCAN+rVV10", "starting_structure": "a calculated one from the Alexandria database"}, "values": {"host_band_gap_eV": 1.82, "stable_charges": [1, -1], "further_charges_may_be_stable": true, "transition_levels": [{"charges": "+1/-1", "above_valence_band_eV": 0.26, "below_conduction_band_eV": 1.56}]}, "ground_state": {"method": "r²SCAN+rVV10", "program": "our DFT code", "energy_above_hull_meV_per_atom": 0, "magnetic_order": "none"}, "notes_on_the_results": {"notes": ["As the Fermi level rises through the gap, the defect's charge goes from +1 to −1. (+1/−1) lies 0.26 eV above the valence-band top and 1.56 eV below the conduction-band bottom. It takes more than one electron at once (negative U), and there the charge 0 lies 0.15 eV higher.", "Counting from the valence-band top, the study from r²SCAN+rVV10's energies, in the same gap, has (0/−1) at 0.25 eV. That study's energy at a charge of 0 isn't plain r²SCAN's, whose self-interaction tends to spread a carrier. The trapped hole's energy is taken from its orbital, as calculated in the same structure without that carrier.", "At a charge of −1, it has 6 S at 2.45 to 2.48 Å, where Hf had 6 S at 2.54 Å. At a charge of +1, it has 6 S at 2.29 to 2.50 Å, where Hf had 6 S at 2.54 Å, and lies 0.5 Å off the site.", "No starting structure put a second hole into the first one's distortion, so a state with two may lie lower than any here, which would deepen its level or add one."]}, "run_times": {"this_property": ["Our DFT code, r²SCAN single point, 2 runs (6 atoms): 6 s (100 k-points) and 9 s (338 k-points) on 4 vCPUs (AMD EPYC).", "Our DFT code, r²SCAN single point with band energies, 4 runs (6 atoms): from 6 s (100 k-points, bands at 39 k-points) to 9 s (100 k-points, bands at 61 k-points) on 4 vCPUs (AMD EPYC), summing to 29 s.", "Our DFT code, HSE06 single point with band energies, 2 runs (6 atoms, 128 k-points): 23 s (bands at 1 k-point) and 40 s (bands at 2 k-points) on 16 vCPUs (AMD EPYC).", "Our DFT code, r²SCAN DFPT Γ-point phonons, permittivity and Born charges with their ground state (6 atoms, 128 k-points, further k-points of its own for the field's response): 25 s on 16 vCPUs (AMD EPYC).", "pydefect, finite-size charge corrections, 14 runs: 2 to 6 s each on 4 vCPUs, summing to 51 s.", "Its runs, timed or not, include those on the perfect crystal, and the semilocal search for the defect's structures."]}}